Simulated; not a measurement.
{"formula": "CaNi5", "space_group": "P6/mmm", "property": "surface energy and work function", "of": {"face": "(0 0 0 1)", "terminations": ["3 Ni, with CaNi2 at 1.94 Å beneath it as cut", "CaNi2, with 3 Ni at 1.94 Å beneath it as cut"]}, "method": {"name": "r²SCAN on a slab", "program": "dft", "known_error": "In our r²SCAN tests on four faces of Fe and Ni, work functions were 0.25 to 1.0 eV too low, and Fe's mean surface energy matched measurement; other magnets' are untested."}, "notes": ["The slab was started in the crystal's magnetic order, and no other was tried at the face.", "The surface stress is rough: in our test on one face of a metal, it went from 0.8 to 1.9 N/m with the mesh and the thickness.", "The moments are sizes, for each element's outermost atoms, however deep those lie. Each is within a sphere whose radius is about 0.4 of its atom's shortest bond, so a change in that bond at the face changes the value by that alone.", "The cut breaks 29.0 Ca–Ni (3.12 Å) and 29.0 Ni–Ni (2.40 Å) bonds per nm², for the two new faces together.", "The slab's two sides differ, so its energy and stress are their means, and any pair of numbers is in the order of the terminations.", "The slab is bare and stoichiometric. A learned potential (PET-OMat) chose its cut and starting positions, from which r²SCAN relaxed it, with its middle held. A reconstruction may have been missed, and no other thickness was tried.", "The remaining notes are on the crystal's structure and ground state.", "r²SCAN can give a metal moments that are too large, or that the real one lacks, and can choose the wrong order."], "structure": {"cell": {"a": 4.885, "c": 3.887}, "sites": [["Ca", "1a", 0, 0, 0], ["Ni", "2c", "1/3", "2/3", 0], ["Ni", "3g", 0.5, 0, 0.5]], "relaxed_in": "r²SCAN", "starting_structure": "a calculated one from the Materials Project", "slab": {"atoms": 18, "thickness_A": 11.7, "surface_cell": {"a": 4.88, "b": 4.88, "gamma": 120.0}}}, "values": {"mean_surface_energy_J_per_m2": 2.02, "work_function_eV": [4.59, 3.92], "mean_tensile_surface_stress_averaged_over_directions_N_per_m": 1.1, "outer_atoms_move_out_from_slab_middle_A": [{"Ni": -0.05}, {"Ca": 0.07, "Ni": -0.06}], "moment_within_spheres_of_topmost_atoms_μB": [{"Ni": 0.77}, {"Ni": 0.54}], "their_moment_within_spheres_in_the_crystal_μB": [{"Ni": 0.62}, {"Ni": 0.57}]}, "ground_state": {"method": "r²SCAN", "program": "dft", "energy_above_hull_meV_per_atom": 1, "magnetic_order": "ferromagnetic"}, "run_times": {"this_property": ["The learned potential PET-OMat, first guess at the structure, which DFT may not use (6 atoms): 10 s on 4 vCPUs (Intel Xeon).", "The learned potential PET-OMat, screening and relaxations of candidate slabs, 3 runs (at most 96 atoms): from 41 s (1 face) to 2.6 min (12 faces) on 16 vCPUs (Intel Xeon), summing to 4.1 min.", "r²SCAN relaxation in a fixed cell, 5 runs (spin-polarised, cell with vacuum): from 29 s (18 atoms, 64 k-points, 4 steps) to 7.7 min (48 atoms, 24 k-points, 4 steps) on 16 vCPUs (AMD EPYC), summing to 16 min.", "r²SCAN single point, 7 runs (spin-polarised): from 30 s (18 atoms, 144 k-points, cell with vacuum) to 9.9 min (48 atoms, 54 k-points, cell with vacuum) on 16 vCPUs (AMD EPYC), summing to 24 min.", "r²SCAN single point, 2 runs (6 atoms, spin-polarised): 25 s (2,448 k-points) and 89 s (2,688 k-points) on 4 vCPUs (AMD EPYC).", "Together these used 12 vCPU-hours.", "These runs were for 5 cuts of its faces together."]}}